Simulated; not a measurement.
{"material": "AlN with Mg on 8.33% of the cation sites and Si on 8.33% of the cation sites, as a (0001) film at -3% biaxial strain", "series": ["AlN with 4 Mg on cation sites and 4 X on cation sites, in a cell of 48 formula units, as a film at -3% strain: the element X changes", "AlN with 4 Mg on cation sites and 4 Si on cation sites, in a cell of 48 formula units, as a film: the strain changes", "AlN with 4 X on cation sites and 4 Si on cation sites, in a cell of 48 formula units, as a film at -3% strain: the element X changes", "AlN with n Mg on cation sites and n Si on cation sites, in a cell of 48 formula units, as a film at -3% strain: the number n changes"], "method": "Plane-wave PAW DFT in our DFT code, with static nuclei, in a neutral periodic cell of 48 formula units, Al40Mg4Si4N48. Structures were searched with the learned potential PET-MAD, which also proposed the steps, and relaxed on r²SCAN+rVV10's forces at the k-point (¼, ¼, ¼). Values in r²SCAN, PBEsol and LDA are each relaxed again in that functional, on its own lattice, and HSE06's are single points on the r²SCAN+rVV10 structures. Energies, gaps and charges are taken on four k-points that include Γ, after a search for lower electronic states, which also tries spin in the main method, and in the others if the gap is narrow. A gap is between the last filled and the first empty level there, a defect's included. The smooth cutoff is centred at 570 eV, or 510 eV in HSE06. The film is a bulk cell with no surfaces, whose plane is held at this strain from the same composition's stress-free wurtzite phase (positive is tensile). Its height is free. The cations are in one fixed quasi-random arrangement. Coordinations are Hoppe's effective ones, with their weighted bond lengths. The dopants' and vacancies' sites aren't searched again in the reversed state, so it can differ in energy. Uniform reversal is a climbing elastic band on which the columns of atoms along c are held in step. The atoms are otherwise free. A barrier is its top over the starting state. That top wasn't tested for a second unstable direction, so a lower way may lie beside it. The polarisation is half the charge that a reversal moves along c, by Berry phases. Those phases, and the images' and the reversed state's energies, are at (¼, ¼, ¼). The steepest slope is the field along c at which the band's own path would run downhill throughout. Nothing is relaxed in a field, so it only estimates the intrinsic coercive field. Real films switch by nuclei and moving walls, at lower fields. The free path holds no atoms, and its barrier depends on the cell's size. It was searched with PET-MAD, on which its way between the saddles rests. The other methods have only the saddle that is highest in the main one.", "known_errors": ["The checks against measurements give mean differences, for r²SCAN+rVV10 unless another method is named. Our marks were set beforehand. A value's is in brackets, and changes between compositions or stresses have to be within 50% of their size, with 80% going the right way.", "The polarisation, against the remanent one of AlScN, AlBN, AlYN, AlGdN, GaScN and ZnMgO films: 7% off on 15 values (mark 10%); the changes are 37% off; 6 of 6 go the right way. This met our marks.", "The steepest slope of a uniform reversal's energy against its polarisation, in stress-free cells, against alloy films' coercive fields: 4.0 times as large on 9 values (mark 50%). This missed our marks. In clamped AlScN it's 6 times. Films switch by nuclei and moving walls.", "That slope's relative changes, against those of coercive fields: the changes are 39% off; 12 of 14 go the right way. This met our marks.", "Barriers have no measured values. Other dopants weren't checked, nor the effects of vacancies.", "VASP's r²SCAN+rVV10 differs by 1% on 6 barriers (of 228 meV per formula unit on average).", "In undoped crystals, on 24 barriers (of 409 meV per formula unit on average), the differences from the RPA are 3% for r²SCAN+rVV10, 4% for r²SCAN, 8% for PBEsol, 4% for LDA and 2% for HSE06.", "The free path is searched twice, the second time harder, and the lower sound one is kept. ", "Our DFT code warns that the Berry phases' mesh is coarse, but 2×2×4 k-points changed 7 polarisations by 0.2% at most.", "Another quasi-random arrangement of the dopants changed 12 uniform barriers by 4% on average, and 19 meV per formula unit at most."], "starting_state": {"r²SCAN+rVV10": {"a_A": 3.016, "c_A": 5.065, "c_over_a": 1.679, "mean_u": 0.3734, "least_and_most_buckling_of_a_column_A": [0.56, 0.72], "volume_per_cation_site_A3": 19.95, "by_element": {"Al": {"coordination": 3.9, "bond_A": 1.857, "bader_charge_e": 2.5}, "Mg": {"coordination": 4.0, "bond_A": 1.989, "bader_charge_e": 1.69}, "Si": {"coordination": 4.0, "bond_A": 1.758, "bader_charge_e": 3.16}, "N": {"coordination": 3.8, "bond_A": 1.853, "bader_charge_e": -2.49}}, "mean_stress_in_the_plane_GPa": -15.8}, "gap_eV": {"r²SCAN+rVV10": 4.46, "HSE06": 5.25}}, "uniform_reversal": {"by the layered hexagonal structure": {"motion": "Each buckled layer flattens, and buckles the other way.", "barrier_meV_per_formula_unit": {"r²SCAN+rVV10": 666.8, "r²SCAN": 664.9, "PBEsol": 627.4, "LDA": 644.5, "HSE06": 661.9}, "polarisation_uC_per_cm2": {"r²SCAN+rVV10": 150.0, "r²SCAN": 149.5, "PBEsol": 149.2, "LDA": 151.8}, "steepest_slope_as_a_field_there_and_back_MV_per_cm": {"r²SCAN+rVV10": [53.1, 51.8], "r²SCAN": [53.7, 52.4], "PBEsol": [49.5, 48.3], "LDA": [51.0, 49.8]}, "reversed_state's_energy_meV_per_formula_unit": {"r²SCAN+rVV10": 2.1, "r²SCAN": 2.1, "PBEsol": 1.9, "LDA": 1.9}, "r²SCAN+rVV10": {"anions'_mean_travel_against_the_cations_A": 1.282, "effective_charge_of_an_anion_over_that_travel_e": -2.91, "images": {"charge_switched_uC_per_cm2": [0.0, 6.0, 19.2, 42.6, 73.9, 110.3, 149.3, 188.0, 224.5, 256.6, 280.6, 293.9, 300.0], "energy_meV_per_formula_unit": [0.0, 23.0, 99.4, 247.3, 442.6, 605.9, 667.0, 608.3, 451.3, 257.7, 107.7, 27.4, 2.1], "largest_force_left_eV_per_A": 0.03}}, "top": {"r²SCAN+rVV10": {"a_A": 3.016, "c_A": 4.684, "c_over_a": 1.553, "mean_u": 0.5, "least_and_most_buckling_of_a_column_A": [-0.01, 0.01], "volume_per_cation_site_A3": 18.45, "by_element": {"Al": {"coordination": 3.2, "bond_A": 1.762, "bader_charge_e": 2.52}, "Mg": {"coordination": 3.5, "bond_A": 1.878, "bader_charge_e": 1.69}, "Si": {"coordination": 3.2, "bond_A": 1.668, "bader_charge_e": 3.19}, "N": {"coordination": 3.2, "bond_A": 1.761, "bader_charge_e": -2.51}}, "mean_stress_in_the_plane_GPa": -53.2}, "gap_eV": {"r²SCAN+rVV10": 3.99, "HSE06": 4.7}}}}, "lowest_free_path_found": {"search": "PET-MAD relaxed 10 paths, towards 1 reversed state. The one that was kept, by its r²SCAN+rVV10 top, began as the route by the layered hexagonal structure, taken by single columns. It has 20 high summits in PET-MAD, of which r²SCAN+rVV10 refined 1.", "barrier_meV_per_formula_unit": {"r²SCAN+rVV10": 92.8, "r²SCAN": 88.3, "PBEsol": 91.2, "LDA": 95.1, "HSE06": 89.0}, "r²SCAN+rVV10": {"barrier_eV_per_cell": 4.45, "barrier_over_the_lowest_uniform_one": 0.14, "columns_at_the_top": {"under a fifth of the way": 13, "on their way": 1, "over four fifths of the way": 10}}, "top": {"r²SCAN+rVV10": {"a_A": 3.016, "c_A": 5.174, "c_over_a": 1.716, "mean_u": 0.4825, "least_and_most_buckling_of_a_column_A": [-0.74, 0.76], "volume_per_cation_site_A3": 20.38, "by_element": {"Al": {"coordination": 3.9, "bond_A": 1.85, "bader_charge_e": 2.5}, "Mg": {"coordination": 3.9, "bond_A": 1.981, "bader_charge_e": 1.69}, "Si": {"coordination": 4.0, "bond_A": 1.751, "bader_charge_e": 3.17}, "N": {"coordination": 3.8, "bond_A": 1.845, "bader_charge_e": -2.49}}, "mean_stress_in_the_plane_GPa": -16.4}, "gap_eV": {"r²SCAN+rVV10": 3.99, "HSE06": 4.75}}}, "changes": {"from": "AlN with Mg on 8.33% of the cation sites and Si on 8.33% of the cation sites, as a (0001) film at 0% biaxial strain", "the barrier to uniform reversal by the layered hexagonal structure, in meV per formula unit": {"r²SCAN+rVV10": 246.3, "r²SCAN": 238.5, "PBEsol": 245.0, "LDA": 256.9, "HSE06": 244.3, "methods_agree_on_the_sign": "yes"}, "the barrier on the lowest free path found, in meV per formula unit": {"r²SCAN+rVV10": 9.7, "r²SCAN": 8.7, "PBEsol": 10.0, "LDA": 10.7, "HSE06": 8.9, "methods_agree_on_the_sign": "yes"}, "the polarisation that reverses by the layered hexagonal structure, in μC/cm²": {"r²SCAN+rVV10": 14.8, "r²SCAN": 14.5, "PBEsol": 15.2, "LDA": 15.6, "methods_agree_on_the_sign": "yes"}}, "r²SCAN+rVV10_structure_at_the_top_by_the_layered_hexagonal_structure": {"cell_A": [[9.048, 0.0, 0.0], [0.0, 10.447, 0.0], [0.0, 0.0, 9.368]], "fractional_positions": {"Al": "0.0058 0.0001 0.9843; 0.1692 0.2455 0.9892; 0.9953 0.1687 0.2195; 0.1701 0.4227 0.2035; 0.9963 0.0011 0.4535; 0.1652 0.2571 0.4480; 0.0011 0.1642 0.7187; 0.1605 0.4074 0.7347; 0.9990 0.5016 0.9628; 0.1644 0.7556 0.9423; 0.0020 0.6672 0.2279; 0.1701 0.9117 0.2407; 0.0024 0.4986 0.4749; 0.1695 0.7443 0.4923; 0.9982 0.6657 0.7117; 0.1639 0.9230 0.6949; 0.3320 0.9997 0.9810; 0.4933 0.2505 0.9497; 0.3393 0.1681 0.2427; 0.4992 0.4224 0.2030; 0.5021 0.2549 0.4846; 0.3289 0.1623 0.6921; 0.3322 0.4992 0.9297; 0.5049 0.7491 0.9400; 0.5014 0.9106 0.2180; 0.4956 0.7471 0.4950; 0.5020 0.9235 0.7174; 0.8358 0.2546 0.9569; 0.6626 0.1721 0.1930; 0.6674 0.0021 0.4554; 0.8299 0.2458 0.4801; 0.6668 0.1617 0.7406; 0.8368 0.4148 0.7115; 0.6677 0.5032 0.9385; 0.8333 0.7439 0.9643; 0.8306 0.9141 0.1969; 0.6629 0.4960 0.4969; 0.8349 0.7565 0.4755; 0.6729 0.6711 0.6989; 0.8356 0.9189 0.7433", "Mg": "0.3390 0.9976 0.4576; 0.5019 0.4124 0.7306; 0.3324 0.6719 0.7379; 0.6624 0.9988 0.9780", "Si": "0.3360 0.6643 0.1948; 0.3321 0.5006 0.5082; 0.8310 0.4189 0.2265; 0.6650 0.6634 0.2441", "N": "0.0004 0.9974 0.2191; 0.1676 0.2541 0.2214; 0.9995 0.1701 0.4537; 0.1762 0.4253 0.4652; 0.9983 0.0017 0.7186; 0.1643 0.2459 0.7158; 0.9978 0.1683 0.9845; 0.1663 0.4157 0.9707; 0.9915 0.4955 0.2228; 0.1792 0.7416 0.2204; 0.9987 0.6653 0.4618; 0.1582 0.9092 0.4630; 0.0015 0.4995 0.7154; 0.1563 0.7565 0.7148; 0.0039 0.6662 0.9777; 0.1676 0.9165 0.9729; 0.3337 0.0004 0.2211; 0.4999 0.2579 0.2191; 0.3321 0.1768 0.4657; 0.4891 0.4252 0.4679; 0.3326 0.9974 0.7182; 0.4989 0.2385 0.7157; 0.3325 0.1655 0.9695; 0.5002 0.4206 0.9652; 0.3341 0.5098 0.2198; 0.5008 0.7333 0.2213; 0.3340 0.6552 0.4688; 0.5121 0.9048 0.4480; 0.3217 0.4956 0.7174; 0.5103 0.7555 0.7150; 0.3327 0.6660 0.9640; 0.4897 0.9064 0.9872; 0.6679 0.0041 0.2152; 0.8294 0.2627 0.2164; 0.6641 0.1687 0.4662; 0.8329 0.4152 0.4707; 0.6706 0.9982 0.7171; 0.8341 0.2489 0.7210; 0.6665 0.1779 0.9666; 0.8325 0.4210 0.9672; 0.6746 0.5037 0.2252; 0.8231 0.7434 0.2245; 0.6679 0.6636 0.4654; 0.8326 0.9194 0.4654; 0.6757 0.5054 0.7113; 0.8365 0.7524 0.7154; 0.6659 0.6645 0.9775; 0.8430 0.9098 0.9744"}}, "run_times": ["one route's r²SCAN+rVV10 relaxations and elastic bands in our DFT code, with starts and steps from PET-MAD (96 atoms): 558 s on 8 vCPUs (AMD EPYC 9755).", "a search for paths with PET-MAD, and its r²SCAN+rVV10 saddles in our DFT code, 2 runs (96 atoms): 2,861 to 6,625 s each on 16 vCPUs (AMD EPYC 9755).", "r²SCAN+rVV10 single points in our DFT code, with a search for lower electronic states and Bader charges (96 atoms): 288 s on 8 vCPUs (AMD EPYC 9755).", "the phases, bands and saddle relaxed again in r²SCAN, in our DFT code, with steps from PET-MAD (96 atoms): 507 s on 8 vCPUs (AMD EPYC 9755).", "r²SCAN single points in our DFT code, with a search for lower electronic states (96 atoms): 74 s on 8 vCPUs (AMD EPYC 9755).", "the phases, bands and saddle relaxed again in PBEsol, in our DFT code, with steps from PET-MAD (96 atoms): 524 s on 8 vCPUs (AMD EPYC 9755).", "PBEsol single points in our DFT code, with a search for lower electronic states (96 atoms): 40 s on 8 vCPUs (AMD EPYC 9755).", "the phases, bands and saddle relaxed again in LDA, in our DFT code, with steps from PET-MAD (96 atoms): 560 s on 8 vCPUs (AMD EPYC 9755).", "LDA single points in our DFT code, with a search for lower electronic states (96 atoms): 40 s on 8 vCPUs (AMD EPYC 9755).", "HSE06 single points in our DFT code, with a search for lower electronic states (96 atoms): 23 s on one H100.", "r²SCAN+rVV10 single points in our DFT code, with a search for lower electronic states and Berry phases (96 atoms): 109 s on 8 vCPUs (AMD EPYC 9755).", "r²SCAN single points in our DFT code, with a search for lower electronic states and Berry phases (96 atoms): 168 s on 8 vCPUs (AMD EPYC 9755).", "PBEsol single points in our DFT code, with a search for lower electronic states and Berry phases (96 atoms): 74 s on 8 vCPUs (AMD EPYC 9755).", "LDA single points in our DFT code, with a search for lower electronic states and Berry phases (96 atoms): 70 s on 8 vCPUs (AMD EPYC 9755)."]}